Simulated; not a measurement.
{"formula": "GaAlN2", "space_group": "I-42d", "property": "surface energy and band edges", "of": {"face": "(1 0 1)", "terminations": ["N, with Ga at 0.50 Å beneath it as cut", "Ga, with N at 0.55 Å beneath it as cut"]}, "method": {"name": "r²SCAN on a slab", "program": "dft"}, "notes": ["The cut breaks 13.7 Ga–N (1.95 Å) and 4.6 Al–N (1.89 Å) bonds per nm², for the two new faces together.", "The slab's two sides differ, so its energy and stress are their means, and any pair of numbers is in the order of the terminations.", "The slab is bare and stoichiometric. A learned potential (PET-OMat) chose its cut.", "The remaining notes are on the crystal's structure and ground state.", "The gap in r²SCAN is typically 20 to 30% too narrow, by our tests."], "caution": "Some of these results are doubtful; see the notes after them.", "structure": {"cell": {"a": 4.432, "c": 8.871}, "sites": [["Ga", "4a", 0, 0, 0], ["Al", "4b", 0, 0, 0.5], ["N", "8d", 0.2626, 0.25, 0.125]], "relaxed_in": "r²SCAN", "starting_structure": "a calculated one from the Alexandria database", "slab": {"atoms": 40, "thickness_A": 19.8, "surface_cell": {"a": 4.43, "b": 5.43, "gamma": 114.1}}}, "values": {"mean_surface_energy_J_per_m2": null, "ionisation_energy_eV": null, "electron_affinity_eV": null}, "ground_state": {"method": "r²SCAN", "program": "dft", "energy_above_hull_meV_per_atom": 14, "magnetic_order": "none"}, "notes_on_the_results": {"notes": ["As cut, the slab has an electric field inside, from a polar cut or from charge that passes between its sides, and it wasn't relaxed. Another termination of this face needn't have one. Such a field tilts a slab's levels, and makes its energy depend on its thickness. So its figures are unreliable, and none is given as a value.", "The remaining notes are on the crystal's structure and ground state.", "Another structure of this formula, one from the Materials Project in space group P3m1, lies 6 meV per atom below the crystal."], "on_the_method": {"known_error": "None applies, since it gives no value."}}, "run_times": {"this_property": ["The learned potential PET-OMat, first guess at the structure, which DFT may not use (8 atoms): 10 s on 4 vCPUs (AMD EPYC).", "The learned potential PET-OMat, screening and relaxations of candidate slabs, 3 runs (at most 128 atoms): from 53 s (1 face) to 6.2 min (13 faces) on 16 vCPUs (AMD EPYC), summing to 8.6 min.", "r²SCAN relaxation in a fixed cell, 7 runs (cell with vacuum): from 13 s (32 atoms, 9 k-points, 5 steps) to 2.2 min (80 atoms, 36 k-points, 5 steps) on 16 vCPUs (AMD EPYC), summing to 5.7 min.", "r²SCAN single point, 7 runs: from 7 s (8 atoms, 128 k-points) to 87 s (8 atoms, 2,210 k-points) on 4 vCPUs (AMD EPYC), summing to 3.0 min.", "r²SCAN single point, 9 runs: from 14 s (48 atoms, 16 k-points, cell with vacuum) to 3.0 min (80 atoms, 78 k-points, cell with vacuum) on 16 vCPUs (AMD EPYC), summing to 9.0 min.", "r²SCAN single point with band energies, 2 runs (cell with vacuum): 51 s (48 atoms, 16 k-points, bands at 38 k-points) and 76 s (88 atoms, 10 k-points, bands at 21 k-points) on 16 vCPUs (AMD EPYC).", "r²SCAN single point with band energies (8 atoms, 75 k-points, bands at 1 k-point): 4 s on 4 vCPUs (AMD EPYC).", "HSE06 single point with band energies (8 atoms, 75 k-points, bands at 1 k-point): 11 s on 16 vCPUs (AMD EPYC).", "HSE06 single point, 3 runs (cell with vacuum): from 2.7 min (32 atoms, 9 k-points) to 30 min (48 atoms, 15 k-points) on 16 vCPUs (AMD EPYC), summing to 37 min.", "Together these used 17 vCPU-hours.", "These runs were for 4 cuts of its faces together."]}}